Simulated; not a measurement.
{"formula": "CePt2B", "space_group": "P6_222", "property": "plasma frequency and Fermi velocity", "method": {"name": "r²SCAN", "program": "The DFT code and BoltzTraP2 26.3.1", "known_error": "In our tests on 28 metals, its plasma frequencies missed the measured ones by 13% in the median and were mostly too high, most of all in the magnets Fe and FeSn, at 1.7 and 2.6 times the measured."}, "notes": ["BoltzTraP2 interpolated the bands from 95 irreducible k-points. The sums over the Fermi surface are at 300 K, without spin–orbit coupling. The plasma frequency is Drude's, unscreened. All electrons are taken to have one mean free path λ, which isn't calculated. Correlations that make electrons heavier are left out.", "These are the figures of the magnetic order that is given, and can change much with that order.", "Where Ce's 4f states lie at the Fermi level, their correlation can make the real velocity and plasma frequency far lower.", "The remaining notes are on the crystal's structure and ground state.", "r²SCAN leaves the 4f electron of trivalent Ce at the Fermi level, which can make an insulator a metal. A partly filled 4f shell has several states in r²SCAN, and a calculation can end in one that is up to 0.1 eV per atom above the lowest.", "r²SCAN can give a metal moments that are too large, or that the real one lacks, and can choose the wrong order."], "caution": "The crystal's structure or ground state is in some doubt; see the notes after the results.", "structure": {"cell": {"a": 5.481, "c": 7.972}, "sites": [["Ce", "3c", 0.5, 0, 0], ["Pt", "6i", 0.1533, 0.3066, 0], ["B", "3d", 0.5, 0, 0.5]], "relaxed_in": "r²SCAN", "starting_structure": "a measured one from the Crystallography Open Database"}, "values": {"plasma_frequency_eV": 2.26, "rms_fermi_velocity_1e5_m_per_s": 3.15, "resistivity_times_mean_free_path_1e-16_ohm_m2": 34.0, "lowest_plasma_frequency_eV": 1.9, "highest_plasma_frequency_eV": 2.86, "resistivity_times_mean_free_path_along_best_axis_1e-16_ohm_m2": 22.6, "resistivity_times_mean_free_path_along_worst_axis_1e-16_ohm_m2": 45.5, "spin_polarisation_of_current_percent": -24}, "ground_state": {"method": "r²SCAN", "program": "dft", "energy_above_hull_meV_per_atom": 0, "magnetic_order": "ferromagnetic", "kind_of_order_is_decided_in_this_method": false}, "notes_on_the_results": {"notes": ["The plasma frequency is 1.90 eV in the ab plane and 2.86 along c, with a root mean square of 2.26.", "The resistivity times λ is 45.5 × 10⁻¹⁶ Ω m² in the ab plane and 22.6 along c, with a harmonic mean of 34.0.", "The mean plasma frequency is 1.40 eV for the majority spin and 1.78 eV for the minority spin, which add in squares. In these sums the two spins have 0.21 and 0.13 states per eV and atom, with root-mean-square velocities of 2.48 and 3.98 × 10⁵ m/s. With one relaxation time, the current's spin polarisation is 24%, in favour of the minority spin.", "The remaining notes are on the crystal's structure and ground state.", "The magnetic order is undecided, since the lowest states are too close to rank with confidence.", "The magnetic order is in doubt, since the runs that ranked the orders may have filled the orbitals differently.", "Spin–orbit coupling takes the ground state's density of states at the Fermi level from 0.36 to 0.04 per eV per atom."]}, "run_times": {"this_property": ["r²SCAN single point with band energies, 5 runs (12 atoms, 567 k-points, spin-polarised): from 1.7 min (bands at 48 k-points) to 2.8 min (bands at 320 k-points) on 16 vCPUs (AMD EPYC), summing to 10 min.", "BoltzTraP2, band interpolation and Boltzmann transport, 2 runs (12 atoms, 15 bands): 4 s (48 irreducible k-points) and 5 s (95 irreducible k-points) on 4 vCPUs (Intel Xeon).", "Together these used 2.8 vCPU-hours."]}}